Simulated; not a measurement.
{"formula": "ZnFe2O4", "space_group": "Fd-3m", "property": "the optical frequencies, with the atoms that move in each", "method": {"name": "lattice dynamics at Γ, starting from the crystal as relaxed in r²SCAN0", "program": "our DFT code", "run_in": "r²SCAN0", "as_run": ["Our DFT code calculated the vibrations at Γ from displacements in r²SCAN0, for the relaxed crystal, in its magnetic order. The force constants come from a coarser k-mesh than usual, on which soft polar vibrations come out too soft."], "in_general": "The harmonic frequencies at the zone centre of the primitive cell are calculated in the ground state's own method and magnetic order, for a metal or an insulator. They leave out the longitudinal shift, anharmonicity and the rest of the zone, so they can't show that a crystal is stable. Against 15 or more crystals' measurements, r²SCAN's and HSE06's highest frequency was typically 2 or 3% off, more if soft. Our DFT code gives the force constants, or VASP the forces on displaced atoms, from which our own scripts take them. The scripts impose the crystal's symmetry and the acoustic sum rule, and find the modes."}, "notes": ["Our DFT code calculated the vibrations at Γ from displacements in r²SCAN0, for the relaxed crystal, in its magnetic order. The force constants come from a coarser k-mesh than usual, on which soft polar vibrations come out too soft."], "structure": {"origin_choice": 2, "cell": {"a": 8.394}, "sites": [["Zn", "8a", 0.125, 0.125, 0.125], ["Fe", "16d", 0.5, 0.5, 0.5], ["O", "32e", 0.2603, 0.2603, 0.2603]], "relaxed_in": "r²SCAN0", "starting_structure": "a measured one from the Crystallography Open Database"}, "values": {"lowest_optical_vibration_at_Γ_in_cm⁻¹": 134, "highest_vibration_at_Γ_without_the_longitudinal_shift_in_cm⁻¹": 706}, "notes_on_the_results": {"notes": ["Optical vibrations at Γ in cm⁻¹, each with the element that has the largest share of its kinetic energy: 134 (×3, 92% Fe), 179 (×3, 55% Zn), 185 (×3, 95% Zn), 231 (×2, 100% Fe), 330 (×3, 51% Fe), 349 (×3, 100% O), 374 (×2, 100% O), 379 (×3, 52% Fe), 389 (×3, 92% O), 448 (97% Fe), 476 (×3, 95% O), 512 (×2, 100% O), 552 (×3, 84% O), 610 (×3, 99% O), 672 (97% O), 706 (100% O). In a polar crystal these are the transverse frequencies.", "Each element's frequency in cm⁻¹, if one of its atoms moved in every primitive cell, all in step, with the other atoms held, as a root mean square over sites and directions: Zn 208, Fe 283 and O 473. The root mean square of all the frequencies at Γ, with the three acoustic ones as zero, is 396 cm⁻¹."]}, "run_times": {"this_calculation": ["Our DFT code, r²SCAN0 finite-difference Γ-point phonons with their ground state (14 atoms, 3×3×3 k-mesh, spin-polarised): 5.8 min on 16 vCPUs (AMD EPYC)."]}}